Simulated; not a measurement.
{"formula": "Ga2O3", "space_group": "C2/m", "property": "point defect", "of": {"defect": "Na on Ga's site", "site": ["Ga", "4i", 0.3413, 0, 0.1855]}, "method": {"name": "DD-RSH-CAM supercell at one k-point, with the atoms relaxed from where r²SCAN left them after a search in PBEsol, and corrected for its size, with r²SCAN's changes of energy in a larger supercell of 160 atoms", "program": "VASP 6.6.1, with our DFT code for the band gap and the permittivities, and pydefect 0.10.1 for the correction", "known_error": "This sort of defect wasn't checked systematically, but donors' levels deeper than 0.1 eV were 0.4 eV from measured ones on average, and anion vacancies' 0.2 eV; those tests had no larger supercell and no relaxation in the hybrid. This method failed a later check on impurities of many sorts, though it would have passed without the cases in Ge. It missed 6 of 24 measured levels, and we allowed at most a fifth. With each missed one put at a band edge, it was off by 19% of the gap on average, and a guess of mid-gap by 28%. That leaves out 82 more, which it hadn't settled or hadn't been run for. Of the 17 in hosts other than Ge it missed 3, and was off by 14%, against that guess's 25%."}, "notes": ["This Na has no valence electron left to give once the defect's charge is −2, so at 0 the further holes are on the host's atoms. Only the nearest neighbours are listed, so longer bonds may be left out. An element's sites are numbered in the order in which the structure lists them.", "In our tests on nine oxides of Zn, Cd or main-group metals, DD-RSH-CAM's gap was always wider than the measured one, by 0.7 eV on average. So this gap may be too wide, and levels may lie nearer one edge or both than is given.", "The remaining notes are on the crystal's structure and ground state.", "The gap in r²SCAN is typically 20 to 30% too narrow, by our tests."], "caution": "Some of these results are doubtful; see the notes after them.", "values": {"host_band_gap_eV": 5.73, "stable_charges": null, "transition_levels": [{"charges": "+1/0", "above_valence_band_eV": null, "below_conduction_band_eV": null}, {"charges": "0/-1", "above_valence_band_eV": 1.53, "below_conduction_band_eV": 4.2}, {"charges": "-1/-2", "above_valence_band_eV": 2.87, "below_conduction_band_eV": 2.86}], "capture_of_a_carrier": {"charge_before": -1, "captures": "electron", "zero_phonon_line_eV": 2.86, "relaxation_energy_eV": 1.46, "mean_phonon_energy_meV": 53, "huang_rhys_factor": 27.7, "classical_barrier_to_nonradiative_capture_eV": 0.34, "emission_peak_if_radiative_eV": 1.4, "emission_width_at_300_K_eV": 0.74}}, "structure": {"cell": {"a": 12.255, "b": 3.039, "c": 5.808, "beta": 103.81}, "sites": [["Ga", "4i", 0.0905, 0, 0.2948], ["Ga", "4i", 0.3413, 0, 0.1855], ["O", "4i", 0.1642, 0, 0.6092], ["O", "4i", 0.1733, 0, 0.0635], ["O", "4i", 0.4963, 0, 0.7562]], "relaxed_in": "r²SCAN", "starting_structure": "a measured one from the Crystallography Open Database"}, "ground_state": {"method": "r²SCAN", "program": "our DFT code", "energy_above_hull_meV_per_atom": 0, "magnetic_order": "none"}, "notes_on_the_results": {"notes": ["Charges from +2 to −2 were calculated, in a supercell of 80 atoms whose images lie 9.5 Å apart. There, at one mean-value k-point, away from Γ, VASP relaxed 95 defect structures with PBEsol, and then, with r²SCAN, the best at each charge that the defect held. A relaxation stops, often at its first step in the second functional, once it is predicted to gain under 4 meV more in the first or 8 meV in the second, and that gain is counted. One that runs out of steps may have up to 50 meV left. The size correction (after Kumagai and Oba) uses a static permittivity of 10.0 to 12.4 by axis. Each of two sites of Ga had its own search through the charges. The numbers here are for the site Ga2, on which the defect costs least in PBEsol at a charge of −2.", "VASP then relaxed the perfect cell and six of the defect's structures in DD-RSH-CAM, on the same lattice. The perfect cell's atoms moved by up to 0.05 Å, which gained 0.14 eV, and the defect's structures were given the same moves beforehand. The valence-band top is the perfect cell's highest level, moved by r²SCAN's step from its k-point to the true top. The gap of 5.73 eV is DD-RSH-CAM's by our DFT code on r²SCAN's structure, plus the 0.06 eV by which relaxing widened it at the cell's k-point. DD-RSH-CAM's share of exact exchange falls from 100% at short range to 26% at long range, which is the inverse of the crystal's electronic permittivity, and is half way between at 0.3 Å.", "The study in r²SCAN has these doubts. At a charge of +1, but for the move of the valence-band top to HSE06's, holes are bound hardly more deeply than in the perfect crystal, if at all, and may lie on the host. So that charge isn't counted. By this method a hole also traps itself in the perfect crystal, by 0.67 eV, so no more than the rest of its depth binds it to the defect. Whether a charge more positive than 0 is stable isn't known, since that turns on an energy that this method can't give. The hybrid started only from its structures, so a level beside a charge of +1 isn't settled here either.", "With r²SCAN, VASP also relaxed the states that are stable or nearly so in a larger supercell, of 160 atoms whose images lie 12.2 Å apart, and corrected them likewise. That changed their energies by +0.04 eV at +1, +0.11 eV at 0, −0.01 eV at −1 and −0.03 eV at −2. DD-RSH-CAM wasn't run in that cell, and its energies at those charges are given the same changes.", "As the Fermi level rises through the gap, the defect's charge seems to go from +1 to 0, then −1, then −2. (+1/0) isn't settled, and came out 1.50 eV above the valence-band top and 4.23 eV below the conduction-band bottom. (0/−1) lies 1.53 eV above the valence-band top and 4.20 eV below the conduction-band bottom. (−1/−2) lies 2.87 eV above the valence-band top and 2.86 eV below the conduction-band bottom.", "Counting from the valence-band top, the study from r²SCAN's energies, in HSE06's gap of 4.2 eV, has (+1/0) not settled; (0/−1) not settled; (−1/−2) at 1.91 eV. That puts (−1/−2) 2.27 eV below HSE06's conduction-band bottom. That study's energy at a charge of −1 isn't plain r²SCAN's, whose self-interaction tends to spread a carrier. The trapped hole's energy is taken from its orbital, as calculated in the same structure without that carrier. Not all of that study's levels are settled.", "At a charge of −2, it has 6 O at 2.12 to 2.30 Å, where Ga had 6 O at 1.94 to 2.08 Å. At a charge of −1, with one unpaired electron and 89% of the atoms' spin on one O, it has 6 O at 2.12 to 2.30 Å, where Ga had 6 O at 1.94 to 2.08 Å. At a charge of 0, it has 6 O at 2.08 to 2.30 Å, where Ga had 6 O at 1.94 to 2.08 Å, and one O atom has moved 1.6 Å off its site, and two O have formed a bond of 1.44 Å. At a charge of +1, with one unpaired electron and 91% of the atoms' spin on two O, it has 5 O at 2.09 to 2.40 Å, where Ga had 6 O at 1.94 to 2.08 Å (of which 1 O is now 2.75 Å away), and lies 0.4 Å off the site, and one O atom has moved 2.2 Å off its site, and two O have formed a bond of 1.29 Å.", "At a charge of +2 the run of a structure that isn't among the stable ones in r²SCAN didn't finish soundly, and is left out.", "The defect's own relaxation in DD-RSH-CAM gained 0.53 eV at +1, 0.17 eV at 0, 0.09 eV at −1 and 0.04 eV at −2. With self-interaction taken out, the study in r²SCAN traps a hole 1.91 eV from the valence-band top, at a charge of −1. Methods can differ by half an eV or more on such a carrier, even on one structure.", "At a charge of −1 the defect can capture an electron from the conduction-band bottom, which frees 2.86 eV. The atoms then move, by 2.9 amu^½ Å in mass-weighted distance, and give 1.46 eV to phonons, so the emission peaks at 1.40 eV. Of that relaxation, 0.36 eV is the correction for the cell's size, mostly for the ions' polarisation beyond it. The motion and its forces are only those within the cell. By the forces that set off that motion, the phonons' mean energy is 53 meV, and so the Huang–Rhys factor is 28. That makes the band 0.65 eV wide at half its height in the cold, and 0.74 eV at 300 K. The two states' parabolas cross 0.34 eV up, which is the classical barrier to capture without light. Any error in DD-RSH-CAM's gap passes into these energies. Stiff modes rule the phonons' mean energy, so the Huang–Rhys factor is a lower bound. This hybrid's light wasn't checked against measurement.", "The levels on the other site are only for information, and are from r²SCAN's energies in the first supercell, counted from HSE06's valence-band top. On Ga1 it costs 0.58 eV more in mid-gap, and has (+3/+2) at 0.18 eV; (+2/0) at 1.00 eV; (0/−1) unsettled at 1.15 eV; (−1/−2) at 2.27 eV.", "This defect has no settled list of stable charges in HSE06 or DD-RSH-CAM, so the functionals aren't compared on those, or on whether it has donor or acceptor levels. Of the levels that can be compared, (−1/−2) differs most: r²SCAN, HSE06 and DD-RSH-CAM put it 46%, 35% and 50% of the way up their gaps, and differ by 15% of the gap. Levels that aren't settled in r²SCAN, HSE06 or DD-RSH-CAM are left out of this comparison, and the functionals may differ more on those. These results aren't independent: each hybrid starts from r²SCAN's structures and spins and tries no other charge, and r²SCAN takes HSE06's band edges.", "Across a series of dopants on Ga's site in this crystal, r²SCAN and HSE06 agree on the trend of the levels that both give as values. Among 8 dopants, 25 pairs of those levels have the same charges and lie at least 5% of the gap apart in some functional, and both put 25 of these pairs in the same order. That leaves out any level that one of them doesn't settle, on which they may agree less. On whether a dopant can turn positive, negative, both or neither anywhere in the gap, they agree for 9 of the 10 whose stable charges both give. DD-RSH-CAM has too few of those levels to be compared."]}, "run_times": {"this_property": ["Our DFT code, r²SCAN DFPT permittivity and Born charges with their ground state (10 atoms, 96 k-points, further k-points of its own for the field's response): 20 s on 4 vCPUs (AMD EPYC 9R45).", "Our DFT code, RPA@r²SCAN dielectric matrix at one q-point with its ground state (10 atoms, 6 k-points, 943 empty bands, 150 eV screening cutoff): 6 s on 16 vCPUs (AMD EPYC).", "Our DFT code, DD-RSH-CAM single point (10 atoms, 72 k-points): 25 s on 16 vCPUs (AMD EPYC).", "Our DFT code, DD-RSH-CAM's screened stand-in single point with band energies (10 atoms, 72 k-points, bands at 5 k-points): 52 s on 16 vCPUs (AMD EPYC).", "Our DFT code, r²SCAN single point (10 atoms, 96 k-points): 14 s on 4 vCPUs (Intel Xeon).", "Our DFT code, HSE06 single point with band energies (10 atoms, 72 k-points, bands at 5 k-points): 32 s on 16 vCPUs (Intel Xeon).", "Our DFT code, r²SCAN single point with band energies (10 atoms, 200 k-points, bands at 4 k-points): 5 s on 4 vCPUs (Intel Xeon).", "Our DFT code, r²SCAN DFPT Γ-point phonons, permittivity and Born charges with their ground state (10 atoms, 96 k-points, further k-points of its own for the field's response): 20 s on 16 vCPUs (Intel Xeon).", "pydefect, finite-size charge corrections, 103 runs: 2 to 7 s each on 4 vCPUs (AMD EPYC), summing to 4.7 min.", "Its runs, timed or not, include those on the perfect crystal, and the semilocal search for the defect's structures."]}}